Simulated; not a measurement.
{"formula": "Mg4Te3S", "space_group": "Pmn2_1", "property": "point defect", "of": {"defect": "Te on S's site"}, "method": {"name": "DD-RSH-CAM supercell at one k-point, with the atoms held where r²SCAN+rVV10 left them after a search in PBEsol, and corrected for its size", "program": "VASP 6.6.1, with our DFT code for the band gap and the permittivities, and pydefect 0.10.1 for the correction", "known_error": "This sort of defect wasn't checked systematically, but donors' levels deeper than 0.1 eV were 0.4 eV from measured ones on average, and anion vacancies' 0.2 eV."}, "notes": ["Charges from +2 to −2 were calculated, in a supercell of 48 atoms whose images lie 10.5 Å apart. There, at one mean-value k-point, away from Γ, VASP relaxed 16 defect structures with PBEsol, and then, with r²SCAN+rVV10, the best at each charge that the defect held. A relaxation stops, often at its first step in the second functional, once it is predicted to gain under 4 meV more in the first or 8 meV in the second, and that gain is counted. One that runs out of steps may have up to 50 meV left. The size correction (after Kumagai and Oba) uses a static permittivity of 7.1 to 7.6 by axis.", "VASP then ran DD-RSH-CAM on four of the defect's structures and on the perfect cell, with the atoms held. Those are the states that were stable in r²SCAN or might become so, and the hybrid hasn't tested any other charge. The valence-band top is the perfect cell's highest level, moved by r²SCAN's step from its k-point to the true top, and the gap of 4.0 eV is DD-RSH-CAM's by our DFT code. These values leave out spin–orbit coupling, which narrows the ground state's gap by 0.18 eV. DD-RSH-CAM's share of exact exchange falls from 100% at short range to 21% at long range, which is the inverse of the crystal's electronic permittivity, and is half way between at 0.4 Å.", "An electron that might trap itself beside it wasn't sought. Only the nearest neighbours are listed, so longer bonds may be left out.", "The remaining notes are on the crystal's structure and ground state.", "The gap in r²SCAN+rVV10 is typically 20 to 30% too narrow, by our tests.", "With spin–orbit coupling a gap in r²SCAN+rVV10 is usually too narrow, so it needn't be nearer the real one than the gap without."], "caution": "Some of these results are doubtful; see the notes after them.", "structure": {"cell": {"a": 8.837, "b": 7.648, "c": 7.172}, "sites": [["Mg", "2a", 0, 0.1335, 0], ["Mg", "2a", 0, 0.8259, 0.4546], ["Mg", "4b", 0.2308, 0.6783, 0.0009], ["Te", "2a", 0, 0.1581, 0.6114], ["Te", "4b", 0.2481, 0.3301, 0.1127], ["S", "2a", 0, 0.8285, 0.1112]], "relaxed_in": "r²SCAN+rVV10", "starting_structure": "a calculated one from the Alexandria database"}, "values": {"host_band_gap_eV": 4.03, "stable_charges": [2, 0], "further_charges_may_be_stable": true, "transition_levels": [{"charges": "+2/0", "above_valence_band_eV": 0.13, "below_conduction_band_eV": 3.9}]}, "ground_state": {"method": "r²SCAN+rVV10", "program": "our DFT code", "energy_above_hull_meV_per_atom": 28, "magnetic_order": "none"}, "notes_on_the_results": {"notes": ["As the Fermi level rises through the gap, the defect's charge goes from +2 to 0. (+2/0) lies 0.13 eV above the valence-band top and 3.90 eV below the conduction-band bottom. It takes more than one electron at once, but there the charge +1 lies 0.01 eV higher, so near that a negative U isn't shown. No negative state was found to be stable in the gap.", "Counting from the valence-band top, the study from r²SCAN+rVV10's energies, in HSE06's gap of 3.3 eV, has (+1/0) at 0.14 eV. That puts (+1/0) 3.20 eV below HSE06's conduction-band bottom. That study's energy at a charge of +1 isn't plain r²SCAN's, whose self-interaction tends to spread a carrier. The trapped hole's energy is taken from its orbital, as calculated in the same structure without that carrier.", "At a charge of 0, it has 4 Mg at 2.74 Å, where S had 4 Mg at 2.47 Å. At a charge of +2, it has 3 Mg at 2.82 to 2.85 Å and 1 Te at 2.87 Å, where S had 4 Mg at 2.47 Å (of which 1 Mg is now 3.79 Å away), and lies 0.9 Å off the site, and one Te atom has moved 0.8 Å towards the defect's site.", "That near the valence-band top, and at so high a charge, (+2/0) may not lie in the gap at all, given the error of the correction for the cell's size.", "These further numbers aren't settled. Another state at a charge of +1 isn't counted, since a carrier has a wide orbital, which in so small a cell gains too much by exchange with itself. If it is counted, then by DD-RSH-CAM's own states, at +2, +1 and 0, (+2/+1) lies 0.12 eV above the valence-band top, and (+1/0) lies 0.15 eV above the valence-band top. The energy of so spread a hole depends on the cell. At its one k-point, the perfect crystal's highest filled level lies 0.10 eV below the valence-band top, and the hole gains up to 0.33 eV by exchange with itself.", "The remaining notes are on the crystal's structure and ground state.", "Learned potentials relaxed some other structures of this formula and put them higher, and DFT didn't calculate them, so one may still be lower."]}, "run_times": {"this_property": ["Our DFT code, r²SCAN DFPT permittivity and Born charges with their ground state (16 atoms, 24 k-points, further k-points of its own for the field's response): 40 s on 16 vCPUs (AMD EPYC).", "Our DFT code, RPA@r²SCAN dielectric matrix at one q-point with its ground state (16 atoms, 2 k-points, 2,022 empty bands, 150 eV screening cutoff): 2.1 min on 16 vCPUs (AMD EPYC).", "Our DFT code, DD-RSH-CAM single point (16 atoms, 3×3×3 k-mesh): 2.4 min on 16 vCPUs (AMD EPYC).", "Our DFT code, DD-RSH-CAM's screened stand-in single point with band energies (16 atoms, 3×3×3 k-mesh, bands at 3 k-points): 4.2 min on 16 vCPUs (AMD EPYC).", "Our DFT code, r²SCAN single point, 2 runs (16 atoms): 15 s (24 k-points) and 38 s (96 k-points) on 4 vCPUs (AMD EPYC).", "Our DFT code, r²SCAN single point with band energies (16 atoms, 24 k-points, bands at 57 k-points): 16 s on 16 vCPUs (AMD EPYC).", "Our DFT code, r²SCAN single point with band energies, 2 runs (16 atoms): 25 s (24 k-points, bands at 11 k-points) and 28 s (54 k-points, bands at 4 k-points) on 4 vCPUs (AMD EPYC).", "Our DFT code, HSE06 single point with band energies (16 atoms, 3×3×3 k-mesh, bands at 3 k-points): 2.4 min on 16 vCPUs (AMD EPYC).", "Our DFT code, r²SCAN DFPT Γ-point phonons, permittivity and Born charges with their ground state (16 atoms, 24 k-points, further k-points of its own for the field's response): 1.7 min on 16 vCPUs (AMD EPYC).", "pydefect, finite-size charge corrections, 24 runs: 2 to 5 s each on 4 vCPUs (AMD EPYC), summing to 60 s.", "Its runs, timed or not, include those on the perfect crystal, and the semilocal search for the defect's structures."]}}